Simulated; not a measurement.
{"formula": "Ti9Zn2Ga", "space_group": "P4/mmm", "property": "orbital make-up of the electronic states", "method": {"name": "r²SCAN, with Löwdin's projections of the states", "program": "our DFT code", "known_error": "In our tests on 61 crystals, our DFT code and VASP agreed within 0.05 eV on a centre and 1 point on a share nine times in ten, but another choice of orbitals often changes a share by 10 to 60% of itself, and typically moves a centre by 0.1 eV, or by 0.3 for an early metal's d and 0.7 for a metal's p."}, "notes": ["Our DFT code projects the states on free atoms' orbitals, made orthogonal by Löwdin's method, and our own script averages over energy, so counts and shares are approximate.", "A shell's centre is the mean energy of the middle 80% of its filled states, over all its element's atoms, and its marks are the means around their 10% and 90% points. Its count includes its share of the bonds, so a formally empty shell has one too.", "In our tests against measurement (in arXiv:1505.05245 and arXiv:2007.11150), r²SCAN put the d states of Zn and Cd 1.6 to 3.2 eV too high.", "Energies are from the Fermi level, and states are counted down to −17 eV. A shell may have gaps between its marks, so its centre is a mean and needn't be a level. Weight in a distant band can pull a mark far out, and the centre too.", "Densities of states are of both spins, and are converged to about 5%, except beside narrow peaks and in dips. Those at the Fermi level are averaged over about 0.1 eV, so beside a steep edge they take in its tail.", "The rest of the states lies in shells that aren't named, such as most elements' outer s, or in no orbital, as between the atoms. Most metals' empty p shells aren't projected on, so their neighbours' counts and shares take in part of that weight.", "The remaining notes are on the crystal's structure and ground state.", "r²SCAN can give a metal moments that are too large, or that the real one lacks, and can choose the wrong order."], "values": {"filled_shells": {"Ti 3d": {"electrons_per_atom": 3.0, "centre_eV": -1.19, "lower_mark_eV": -3.2, "upper_mark_eV": -0.3}, "Zn 3d": {"electrons_per_atom": 9.9, "centre_eV": -6.99, "lower_mark_eV": -7.1, "upper_mark_eV": -6.9}, "Ga 4s": {"electrons_per_atom": 1.2, "centre_eV": -7.0, "lower_mark_eV": -8.1, "upper_mark_eV": -4.3}, "Ga 4p": {"electrons_per_atom": 2.8, "centre_eV": -2.56, "lower_mark_eV": -4.4, "upper_mark_eV": -1.1}}, "states_at_the_fermi_level_per_eV_per_atom": 0.86, "mean_states_per_eV_per_atom_in_ranges_from_the_fermi_level": {"−1.5 to 0 eV": 1.2, "−0.3 to 0 eV": 1.03, "0 to 0.3 eV": 0.81, "0 to 1.5 eV": 0.98}, "shares_at_the_fermi_level_percent": {"Ti 3d": 87, "Ga 4p": 1, "the rest": 12}, "states_at_the_fermi_level_per_eV_per_atom_of_its_element": {"Ti 3d": 1.0, "Zn 3d": 0.019, "Ga 4s": 0.007, "Ga 4p": 0.094}}, "structure": {"cell": {"a": 4.022, "c": 11.981}, "sites": [["Ti", "1a", 0, 0, 0], ["Ti", "2e", 0, 0.5, 0.5], ["Ti", "2g", 0, 0, 0.3339], ["Ti", "4i", 0, 0.5, 0.1662], ["Zn", "2h", 0.5, 0.5, 0.3338], ["Ga", "1c", 0.5, 0.5, 0]], "relaxed_in": "r²SCAN", "starting_structure": "a calculated one from the Alexandria database"}, "ground_state": {"method": "r²SCAN", "program": "our DFT code", "energy_above_hull_meV_per_atom": 14, "magnetic_order": "antiferromagnetic"}, "notes_on_the_results": {"notes": ["Within 1.5 eV of the Fermi level the density of states, per eV and atom and averaged over about 0.1 eV, is highest (1.56) at +0.75 eV. It stays above half of that from +0.38 to +1.18 eV. Within 1.5 eV of the Fermi level it is lowest (0.33) at +1.45 eV."]}, "run_times": {"this_property": ["Our DFT code, r²SCAN single point with density of states (24 atoms, 243 k-points, 768-point k-mesh for the density of states, spin-polarised): 76 s on 16 vCPUs (AMD EPYC)."]}}